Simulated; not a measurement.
{"formula": "Ca2IrCu3Ge4", "space_group": "P-4m2", "property": "orbital make-up of the electronic states", "method": {"name": "r²SCAN, with Löwdin's projections of the states", "program": "our DFT code", "known_error": "In our tests on 61 crystals, our DFT code and VASP agreed within 0.05 eV on a centre and 1 point on a share nine times in ten, but another choice of orbitals often changes a share by 10 to 60% of itself, and typically moves a centre by 0.1 eV, or by 0.3 for an early metal's d and 0.7 for a metal's p."}, "notes": ["Our DFT code projects the states on free atoms' orbitals, made orthogonal by Löwdin's method, and our own script averages over energy, so counts and shares are approximate.", "A shell's centre is the mean energy of the middle 80% of its filled states, over all its element's atoms, and its marks are the means around their 10% and 90% points. Its count includes its share of the bonds, so a formally empty shell has one too.", "Energies are from the Fermi level, and states are counted down to −12 eV, or −17 for Ge 4s and Ge 4p. A shell may have gaps between its marks, so its centre is a mean and needn't be a level. Weight in a distant band can pull a mark far out, and the centre too.", "Densities of states are of both spins, and are converged to about 5%, except beside narrow peaks and in dips. Those at the Fermi level are averaged over about 0.1 eV, so beside a steep edge they take in its tail.", "The rest of the states lies in shells that aren't named, such as most elements' outer s, or in no orbital, as between the atoms. Most metals' empty p shells aren't projected on, so their neighbours' counts and shares take in part of that weight.", "The empty d shell of Ca is projected on for the shares, and not for the counts.", "The d shell of Ca is wide enough to take in part of the neighbours' states, so its weight at the Fermi level can be too high.", "These states are calculated without spin–orbit coupling, which would split Ir 5d."], "structure": {"cell": {"a": 4.138, "c": 10.171}, "sites": [["Ca", "2g", 0, 0.5, 0.252], ["Ir", "1a", 0, 0, 0], ["Cu", "1b", 0.5, 0.5, 0], ["Cu", "2g", 0, 0.5, 0.6332], ["Ge", "1c", 0.5, 0.5, 0.5], ["Ge", "1d", 0, 0, 0.5], ["Ge", "2g", 0, 0.5, 0.8688]], "relaxed_in": "r²SCAN", "starting_structure": "a calculated one from the Alexandria database"}, "values": {"filled_shells": {"Ir 5d": {"electrons_per_atom": 8.2, "centre_eV": -3.09, "lower_mark_eV": -5.3, "upper_mark_eV": -1.1}, "Cu 3d": {"electrons_per_atom": 9.7, "centre_eV": -3.65, "lower_mark_eV": -4.6, "upper_mark_eV": -2.6}, "Ge 4s": {"electrons_per_atom": 1.6, "centre_eV": -8.95, "lower_mark_eV": -11.1, "upper_mark_eV": -2.9}, "Ge 4p": {"electrons_per_atom": 3.3, "centre_eV": -3.47, "lower_mark_eV": -6.5, "upper_mark_eV": -0.7}}, "states_at_the_fermi_level_per_eV_per_atom": 0.36, "mean_states_per_eV_per_atom_in_ranges_from_the_fermi_level": {"−1.5 to 0 eV": 0.4, "−0.3 to 0 eV": 0.39, "0 to 0.3 eV": 0.44, "0 to 1.5 eV": 0.36}, "shares_at_the_fermi_level_percent": {"Ge 4p": 40, "Ca 3d": 17, "Ir 5d": 17, "Cu 3d": 9, "Ge 4s": 6, "the rest": 11}, "states_at_the_fermi_level_per_eV_per_atom_of_its_element": {"Ca 3d": 0.31, "Ir 5d": 0.6, "Cu 3d": 0.11, "Ge 4s": 0.051, "Ge 4p": 0.36}}, "ground_state": {"method": "r²SCAN", "program": "our DFT code", "energy_above_hull_meV_per_atom": 63, "magnetic_order": "none"}, "notes_on_the_results": {"notes": ["Within 1.5 eV of the Fermi level the density of states, per eV and atom and averaged over about 0.1 eV, is highest (0.54) at the lower end of that range. Within 1.5 eV of the Fermi level it is lowest (0.17) at the upper end of that range."]}, "run_times": {"this_property": ["Our DFT code, r²SCAN single point with density of states, 2 runs (10 atoms, 324 k-points, 1,792-point k-mesh for the density of states): 34 to 36 s each on 16 vCPUs (AMD EPYC).", "Of these, the runs added for the analysis of the shells (methods run: r²SCAN) used 9.1 vCPU-minutes.", "Of these, the runs added for the analysis of the Fermi level (methods run: r²SCAN) used 9.6 vCPU-minutes.", "A calculation may also rest on runs that weren't added for it."]}}